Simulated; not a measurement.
{"formula": "Na4VS4", "space_group": "I-42m", "property": "effective masses", "method": {"name": "r²SCAN+rVV10 without spin–orbit coupling or phonons, as the bare bands' conductivity masses, averaged over each edge's carriers at 300 K", "program": "The DFT code and BoltzTraP2 26.3.1"}, "notes": ["A carrier's mass is the harmonic mean over directions.", "The distance to the next band is the least at one k-point, among the states within 0.1 eV of the edge.", "The masses are averaged over magnetic domains.", "The moments are held in their order, which a real crystal may have lost at 300 K. Another order, even of nearly the same energy, can halve or double a heavy mass.", "The remaining notes are on the crystal's structure and ground state.", "Without a U, the gap in r²SCAN+rVV10 of a compound with moments on an open d shell can be several times too narrow.", "r²SCAN+rVV10 can choose the wrong magnetic order, or give one to a crystal that really has none."], "caution": "Some of these results are doubtful; see the notes after them.", "values": {"electron_mass_mₑ": 5.5, "electron_masses_by_direction_mₑ": {"in the ab plane": 8.9, "along c": 3.1}, "electron_density_of_states_mass_mₑ": 4.4, "effective_density_of_conduction_states_at_300_K_per_cm3": 2.3e+20, "distance_to_the_next_conduction_band_of_its_spin_eV": 0.72, "hole_mass_mₑ": 14, "hole_masses_by_direction_mₑ": {"in the ab plane": 12, "along c": 19}, "hole_density_of_states_mass_mₑ": 12, "effective_density_of_valence_states_at_300_K_per_cm3": 1e+21, "distance_to_the_next_valence_band_of_its_spin_eV": 1.49}, "structure": {"cell": {"a": 6.564, "c": 10.728}, "sites": [["Na", "4c", 0, 0.5, 0], ["Na", "4e", 0, 0, 0.3093], ["V", "2a", 0, 0, 0], ["S", "8i", 0.1983, 0.1983, 0.1178]], "relaxed_in": "r²SCAN+rVV10", "starting_structure": "a calculated one from the Alexandria database"}, "ground_state": {"method": "r²SCAN+rVV10", "program": "dft", "energy_above_hull_meV_per_atom": 88, "magnetic_order": "antiferromagnetic", "kind_of_order_is_decided_in_this_method": false}, "notes_on_the_results": {"notes": ["The gap of these bands, 0.39 eV, is well under HSE06's, 2.03, but HSE06 can overstate the gaps of such compounds, so either may be the nearer.", "The real crystal may be a metal, without these band edges.", "The magnetic cell is twice as large as the crystal's primitive cell. That folds the bands, so the next band can be the same one, brought from another wavevector.", "The remaining notes are on the crystal's structure and ground state.", "The magnetic order is undecided, since the lowest states are too close to rank with confidence.", "The gap depends on the order: in r²SCAN+rVV10 and on the same k-points, another state, with a net moment of 1.0 μB per formula unit, has no gap."], "on_the_method": {"known_error": "We have no test on magnets or on bands as narrow as its electrons' and holes', whose masses depend strongly on the functional, and whose real carriers often hop as small polarons."}}, "run_times": {"this_property": ["r²SCAN+rVV10 single point with band energies, 5 runs (18 atoms, 216 k-points, spin-polarised): from 31 s (bands at 32 k-points) to 2.3 min (bands at 320 k-points) on 16 vCPUs (Intel Xeon), summing to 6.8 min.", "BoltzTraP2, band interpolation and Boltzmann transport (18 atoms, 4 bands, 154 irreducible k-points): 2 s on 4 vCPUs (Intel Xeon).", "Together these used 1.8 vCPU-hours."]}}